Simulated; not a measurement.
{"formula": "KGa3", "space_group": "I-4m2", "property": "phonon spectrum", "method": {"name": "harmonic phonons by finite displacements in r²SCAN", "program": "The DFT code for the forces and phonopy 4.13 for the dynamical matrices, with our own scripts for the force constants, their interpolation and the sums", "known_error": "In our tests of r²SCAN on insulators without moments, the highest optical frequency at Γ, without any longitudinal shift, was typically 1.3% from the measured one (91 crystals) and the entropy at 298 K 1.2% (62), with nine in ten within about 6 and 4%, but one soft polar mode was 30% too low. Those tests had phonopy's usual interpolation, and not this one, which hasn't been tested against measurement. It's least sure for the softest sound waves, which it can make too stiff or too soft, and so for the displacements, above all in layers, chains or molecules."}, "notes": ["The force constants are from frozen waves at 4 distinct wavevectors, on a superlattice that is at least 12 Å across.", "The LO–TO splitting is from Born charges and ε∞ found by perturbation theory with r²SCAN.", "The optical frequencies at Γ are without the shift of the longitudinal modes.", "The sums over the modes are given whether or not the crystal survives to each temperature, and leave out anharmonicity and thermal expansion.", "An instability between the calculated wavevectors could be missed, as could a weak one to a uniform strain.", "The Debye temperature is that of a Debye spectrum with the same mean frequency, and can lie far from the usual one, which rests on the sound waves.", "Wavevectors q are in the reciprocal axes of the conventional cell."], "caution": "The crystal's structure or ground state is in some doubt; see the notes after the results.", "values": {"has_imaginary_modes": false, "highest_frequency_cm-1": 286, "optical_frequencies_at_gamma_cm-1": [64, 64, 71, 71, 82, 82, 84, 85, 88, 88, 88, 96, 99, 99, 104, 118, 122, 122, 131, 142, 149, 149, 160, 162, 179, 182, 182, 202, 226, 226, 239, 267, 284], "highest_longitudinal_frequency_at_gamma_cm-1": 285, "frequencies_at_zone_boundary_cm-1": {"q = (1/2, 0, 1/2)": [41, 55, 60, 63, 65, 69, 74, 81, 81, 83, 84, 93, 94, 97, 102, 103, 104, 105, 113, 116, 122, 131, 139, 140, 151, 152, 170, 178, 183, 184, 213, 223, 226, 228, 276, 279], "q = (0, 0, 1)": [42, 42, 58, 58, 69, 69, 69, 75, 84, 84, 85, 89, 89, 90, 98, 98, 98, 108, 114, 119, 119, 130, 142, 143, 151, 151, 174, 179, 179, 180, 201, 225, 225, 241, 270, 286], "q = (1/2, 1/2, 0)": [47, 62, 68, 69, 74, 75, 76, 81, 84, 89, 93, 94, 96, 99, 101, 102, 105, 108, 112, 116, 120, 121, 134, 143, 151, 158, 162, 180, 181, 200, 201, 218, 222, 237, 274, 279]}, "dispersion_cm-1": {"(ζ, 0, 0)": {"ζ = 0": [0, 0, 0, 64, 64, 71, 71, 82, 82, 84, 85, 88, 88, 88, 96, 99, 101, 104, 118, 122, 122, 131, 142, 149, 152, 160, 162, 179, 182, 183, 202, 226, 226, 239, 267, 284], "ζ = 1/2*": [40, 56, 61, 64, 66, 70, 72, 76, 79, 86, 87, 91, 93, 97, 101, 102, 104, 108, 115, 116, 122, 131, 138, 140, 149, 151, 172, 178, 183, 184, 213, 223, 226, 229, 276, 279], "ζ = 1": [42, 42, 58, 58, 69, 69, 69, 75, 84, 84, 85, 89, 89, 90, 98, 98, 98, 108, 114, 119, 119, 130, 142, 143, 151, 151, 174, 179, 179, 180, 201, 225, 225, 241, 270, 286]}, "(ζ, ζ, 0)": {"ζ = 0": [0, 0, 0, 64, 64, 71, 71, 82, 82, 84, 85, 88, 88, 88, 96, 99, 101, 104, 118, 122, 122, 131, 142, 149, 152, 160, 162, 179, 182, 183, 202, 226, 226, 239, 267, 284], "ζ = 1/4*": [42, 44, 63, 66, 68, 69, 74, 76, 83, 84, 89, 89, 91, 95, 98, 99, 102, 111, 113, 115, 123, 127, 139, 144, 147, 157, 175, 178, 181, 183, 211, 216, 231, 231, 271, 282], "ζ = 1/2": [47, 62, 68, 69, 74, 75, 76, 81, 84, 89, 93, 94, 96, 99, 101, 102, 105, 108, 112, 116, 120, 121, 134, 143, 151, 158, 162, 180, 181, 200, 201, 218, 222, 237, 274, 279]}, "(0, 0, ζ)": {"ζ = 0": [0, 0, 0, 64, 64, 71, 71, 82, 82, 85, 88, 88, 88, 88, 96, 99, 99, 104, 118, 122, 122, 131, 142, 149, 149, 160, 164, 180, 182, 182, 203, 226, 226, 239, 267, 285], "ζ = 1/2*": [27, 27, 50, 63, 63, 71, 71, 75, 79, 79, 82, 89, 89, 90, 100, 100, 103, 106, 114, 120, 120, 135, 142, 146, 150, 150, 171, 180, 180, 180, 202, 225, 225, 240, 268, 286], "ζ = 1": [42, 42, 58, 58, 69, 69, 69, 75, 84, 84, 85, 89, 89, 90, 98, 98, 98, 108, 114, 119, 119, 130, 142, 143, 151, 151, 174, 179, 179, 180, 201, 225, 225, 241, 270, 286]}}, "density_of_states": {"bin_width_cm-1": 20, "percent_of_modes": [0, 1, 5, 16, 18, 15, 8, 8, 6, 5, 4, 7, 0, 4, 2]}, "mean_frequency_cm-1": 130, "mean_frequency_by_element_cm-1": {"K": 98, "Ga": 140}, "debye_temperature_of_the_mean_frequency_K": 249, "widest_gap_cm-1": 26, "branch_groups": [{"branches": 34, "range_cm-1": [0, 241], "kinetic_energy_percent": {"Ga": 74, "K": 26}}, {"branches": 2, "range_cm-1": [267, 286], "kinetic_energy_percent": {"Ga": 100}}], "zero_point_energy_meV_per_atom": 24.2, "vibrational_free_energy_meV_per_atom": {"50 K": 23, "100 K": 18, "200 K": -7, "298 K": -43, "600 K": -198, "1000 K": -462}, "vibrational_entropy_J_per_K_mol_atoms": {"50 K": 5.7, "100 K": 15.9, "200 K": 30.5, "298 K": 39.9, "600 K": 57.0, "1000 K": 69.7}, "isochoric_heat_capacity_J_per_K_mol_atoms": {"50 K": 10.6, "100 K": 18.6, "200 K": 22.9, "298 K": 24.0, "600 K": 24.7, "1000 K": 24.9}, "isochoric_specific_heat_at_298_K_J_per_g_K": 0.386, "mean_on_site_force_constant_N_per_m": {"K": 24, "Ga": 99}, "rms_displacement_along_one_axis_at_298_K_Å": {"K": 0.159, "Ga": 0.11}, "rms_displacement_along_one_axis_at_0_K_Å": {"K": 0.069, "Ga": 0.047}, "rms_displacement_by_axis_at_298_K_Å": {"K": {"c": 0.148, "perpendicular to c": 0.164}, "Ga": {"c": 0.104, "perpendicular to c": 0.113}}}, "structure": {"cell": {"a": 6.232, "c": 14.716}, "sites": [["K", "2a", 0, 0, 0], ["K", "4f", 0, 0.5, 0.1264], ["Ga", "2b", 0, 0, 0.5], ["Ga", "8i", 0.2058, 0, 0.2219], ["Ga", "8i", 0.3061, 0, 0.3923]], "relaxed_in": "r²SCAN", "starting_structure": "a measured one from the Crystallography Open Database"}, "ground_state": {"method": "r²SCAN", "program": "dft", "energy_above_hull_meV_per_atom": 0, "magnetic_order": "none"}, "notes_on_the_results": {"notes": ["For the interpolation, each force constant, apart from the dipoles' part, which is summed by Ewald's method, is shared among its pair's periodic images, with weights that fall as the seventh power of their distance, and the shares are then adjusted to meet Born and Huang's conditions of rotational invariance and zero stress. That leaves the modes at the superlattice's own wavevectors as they were calculated.", "The zone's boundary is listed only where a wave doubles the cell. The softest mode there has 88% of its kinetic energy on Ga and 12% on K, and moves the atoms mostly perpendicular to c. Ga moves furthest.", "The dispersion's lines are in the reciprocal axes of the conventional cell, and run from Γ up to the wave that doubles the primitive cell. A point with * is interpolated, which is least sure for the lowest branches, and can make a real mode imaginary, or an imaginary one real. At ζ = 0 the longitudinal modes have their shift for that direction.", "The remaining notes are on the crystal's structure and ground state.", "In r²SCAN, a gap as narrow as this crystal's is often half the real one, or less."]}, "run_times": {"this_property": ["r²SCAN single point, 32 runs: from 36 s (12 atoms, 256 k-points) to 5.2 min (24 atoms, 128 k-points) on 4 vCPUs, summing to 84 min.", "r²SCAN single point, 14 runs: from 24 s (12 atoms, 256 k-points) to 69 s (24 atoms, 128 k-points) on 16 vCPUs, summing to 11 min.", "r²SCAN single point, 8 runs (24 atoms, 128 k-points): 4 s each on one H100 GPU, summing to 33 s.", "r²SCAN DFPT permittivity and Born charges with their ground state (12 atoms, 147 k-points, 588-point k-mesh for the density and further k-points of its own for the field's response): 7.6 min on 4 vCPUs (Intel Xeon 6975P-C).", "phonopy, phonon spectrum and thermal properties from given force constants (12 atoms): 3 s on 4 vCPUs (AMD EPYC).", "phonopy, phonon spectrum and thermal properties from given force constants (12 atoms): 13 s on 1 vCPU (Intel Xeon).", "phonopy, phonon density of states from given force constants (12 atoms): 5 s on 1 vCPU (Intel Xeon).", "phonopy, phonon dispersion from given force constants (12 atoms): 1 s on 1 vCPU (Intel Xeon).", "Together these used 9.0 vCPU-hours and 33 s of an H100."]}}